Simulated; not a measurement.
{"formula": "CePdGa", "space_group": "Pnma", "property": "magnetic ground state among collinear orders", "method": {"name": "r²SCAN", "program": "dft", "known_error": "On compounds of Ce, Yb and the actinides in our tests, it told rightly whether a magnet has a net moment or is an antiferromagnet in 29 of 41, and gave moments to 30 of 43 that have no magnetic order."}, "notes": ["The moments are spins alone, and a site's is that within a sphere whose radius is about 0.4 of its atom's shortest bond.", "The polarisation is averaged over about 0.1 eV.", "r²SCAN leaves the 4f electron of trivalent Ce at the Fermi level, which can make an insulator a metal. A partly filled 4f shell has several states in r²SCAN, and a calculation can end in one that is up to 0.1 eV per atom above the lowest.", "r²SCAN can give a metal moments that are too large, or that the real one lacks, and can choose the wrong order.", "The moment on Ce is the spin alone, without the orbital moment, which opposes the spin and is usually larger."], "caution": "Some of these results are doubtful; see the notes after them.", "structure": {"cell": {"a": 7.137, "b": 4.573, "c": 7.702}, "sites": [["Ce", "4c", 0.0254, 0.25, 0.1995], ["Pd", "4c", 0.2847, 0.25, 0.9064], ["Ga", "4c", 0.1706, 0.25, 0.5785]], "relaxed_in": "r²SCAN", "starting_structure": "a calculated one from the Materials Project"}, "values": {"magnetic_order": "ferromagnetic", "kind_of_order_is_decided_in_this_method": false, "net_moment_μB_per_formula_unit": 1.09, "magnetisation_T": 0.2, "site_moments_μB": {"Ce": 0.94}, "spin_polarisation_at_fermi_level_percent": 40, "list_of_orders": [{"order": "parallel spins", "energy_meV_per_magnetic_atom": 0}, {"order": "spins opposed in all of the Ce–Ce pairs at 3.65 Å, half at 3.85 Å and all at 4.57 Å", "energy_meV_per_magnetic_atom": 2.3}, {"order": "spins opposed in half of the Ce–Ce pairs at 3.65 Å, half at 3.85 Å and all at 4.57 Å", "energy_meV_per_magnetic_atom": 3.0}, {"order": "spins opposed in none of the Ce–Ce pairs at 3.65 Å, half at 3.85 Å and all at 4.57 Å", "energy_meV_per_magnetic_atom": 3.5}]}, "measured": ["The measured magnetic order is antiferromagnetic, at low temperature (quoted by Tripathi et al., arXiv:2106.02710, 2021).", "A real order can be non-collinear, or repeat over a longer distance than any of the few arrangements that are calculated."], "ground_state": {"method": "r²SCAN", "program": "dft", "energy_above_hull_meV_per_atom": 0}, "notes_on_the_results": {"notes": ["By their coarse meshes of k-points, the list's energies can be several meV off.", "Learned potentials relaxed some other structures of this formula and put them higher, and DFT didn't calculate them, so one may still be lower.", "The magnetic order is undecided, since the lowest states are too close to rank with confidence. One of them has opposed spins and no net moment, and the values are for another.", "This is the lowest state found from 12 collinear starts. The list's distances and energies, per Ce, are from rougher runs with fewer k-points, on the structure relaxed from parallel spins. With the full k-points, and relaxed only where that promised a gain, the best other state lies 2.4 meV per Ce higher. The list leaves out further states, from +3.6 up."]}}